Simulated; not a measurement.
{"formula": "Sr2TcO4", "space_group": "I4/mmm", "property": "lattice thermal conductivity", "of": {"temperature_K": 600}, "method": {"name": "the phonons' Boltzmann equation with three-phonon, four-phonon and isotope scattering but none by spins, and wave-like tunnelling between branches, on forces from r²SCAN", "program": "The DFT code, phono3py 4.13 and FourPhonon 1.3, with our own scripts for the force constants", "known_error": "In our test of r²SCAN near 300 K on 7 crystals with such strongly damped phonons, it was typically a factor of 1.4 from the measured value, and mostly too low. None of those was a metal or a magnet, or held hydrogen."}, "notes": ["The crystal is taken as perfectly ordered, and any mixing of its elements on one kind of site, as in a solid solution, would usually lower the conductivity, and greatly if their masses differ widely.", "The conductivity is a mean over directions, for the perfect lattice as it is at 0 K, whether or not that survives to this temperature.", "The force constants were fitted to the forces in 50 randomly displaced supercells, with Born charges found by perturbation theory with PBEsol+U, on the crystal as relaxed in that, with a U of 3.5 eV on Tc.", "The strongest bonds set the cubic forces' share, which says little of a loosely held atom.", "The carriers' medians are weighted by the heat that each mode carries, and that of the free path needn't be the product of the other two. These medians follow whichever modes still carry the heat, so more scattering can raise them.", "Branches are counted from the lowest at each wavevector.", "The phonons' mesh has 1,690 wavevectors, and a listed mode's share of the heat is that of all its equivalent wavevectors together. The modes nearest Γ also stand for the longer waves that the mesh misses, so their shares, and those of the lowest frequencies, depend on the mesh. The four-phonon rates are sampled at random, so the lifetime and share of a mode that is scattered mostly that way can be far off.", "Tunnelling between branches is in the conductivity, and is left out of the shares of the heat and of the medians.", "An element's sites are numbered in the order in which the structure lists them.", "The heat capacity and the diffusivity too are the vibrations' alone.", "Tc is taken as one isotope, and the defects that radioactive decay leaves in a real crystal, which lower its conductivity, are left out.", "Wavevectors q are in the reciprocal axes of the conventional cell.", "The remaining notes are on the crystal's structure and ground state.", "r²SCAN can choose the wrong magnetic order, or give one to a crystal that really has none."], "caution": "Some of these results are doubtful; see the notes after them.", "structure": {"cell": {"a": 3.925, "c": 12.677}, "sites": [["Sr", "4e", 0, 0, 0.3538], ["Tc", "2a", 0, 0, 0], ["O", "4c", 0, 0.5, 0], ["O", "4e", 0, 0, 0.1619]], "relaxed_in": "r²SCAN", "starting_structure": "a calculated one from the Materials Project"}, "values": {"conductivity_W_per_m_K": 3.0, "conductivity_by_axis_W_per_m_K": {"a": 3.1, "b": 3.1, "c": 2.7}, "isotopically_pure_conductivity_W_per_m_K": 3.0, "conductivity_in_100_nm_grains_W_per_m_K": 2.5, "conductivity_by_axis_within_one_100_nm_grain_W_per_m_K": {"a": 2.7, "b": 2.7, "c": 2.2}, "frequency_below_which_heat_is_carried_in_100_nm_grains_cm-1": {"50%": 119, "90%": 654}, "percent_of_heat_by_the_lowest_three_branches_in_100_nm_grains": 48, "lattice_thermal_diffusivity_mm2_per_s": 1.1, "isochoric_heat_capacity_MJ_per_m3_K": 2.8, "heat_carriers": {"median_free_path_nm": 7.1, "median_speed_km_per_s": 3.4, "median_lifetime_ps": 1.9, "percent_of_heat_capacity_that_carries_half_the_heat": 1.3}, "frequency_below_which_heat_is_carried_cm-1": {"50%": 84, "90%": 541}, "percent_of_heat_by_frequency_cm-1": {"0 to 100": 56, "100 to 200": 17, "200 to 300": 5, "300 to 400": 6, "400 to 500": 3, "500 to 600": 5, "600 to 700": 4, "over 700": 4}, "percent_of_heat_by_branch": {"1": 16, "2": 19, "3": 23, "4": 2, "5": 5, "6": 2, "7 to 21": 35}, "modes_that_carry_the_most_heat": [{"branch": 3, "at": "q = (1/13, 0, 1/5)", "equivalent_wavevectors": 8, "frequency_cm-1": 54, "speed_km_per_s": 6.3, "lifetime_ps": 12, "percent_of_heat": 5.9}, {"branch": 3, "at": "q = (1/13, 0, 0)", "equivalent_wavevectors": 4, "frequency_cm-1": 45, "speed_km_per_s": 6.6, "lifetime_ps": 16, "percent_of_heat": 5.5}, {"branch": 2, "at": "q = (1/13, 0, 0)", "equivalent_wavevectors": 4, "frequency_cm-1": 22, "speed_km_per_s": 3.4, "lifetime_ps": 28, "percent_of_heat": 2.6}, {"branch": 3, "at": "q = (0, 0, 1/5)", "equivalent_wavevectors": 2, "frequency_cm-1": 35, "speed_km_per_s": 6.6, "lifetime_ps": 18, "percent_of_heat": 2.4}, {"branch": 1, "at": "q = (1/13, 0, 1/5)", "equivalent_wavevectors": 8, "frequency_cm-1": 28, "speed_km_per_s": 3.2, "lifetime_ps": 16, "percent_of_heat": 2.1}, {"branch": 2, "at": "q = (1/13, 1/13, 1/5)", "equivalent_wavevectors": 8, "frequency_cm-1": 42, "speed_km_per_s": 3.7, "lifetime_ps": 12, "percent_of_heat": 1.9}, {"branch": 3, "at": "q = (1/13, 1/13, 1/5)", "equivalent_wavevectors": 8, "frequency_cm-1": 65, "speed_km_per_s": 5.8, "lifetime_ps": 4.2, "percent_of_heat": 1.6}, {"branch": 2, "at": "q = (0, 0, 1/5)", "equivalent_wavevectors": 2, "frequency_cm-1": 18, "speed_km_per_s": 3.3, "lifetime_ps": 47, "percent_of_heat": 1.5}], "heat_capacity_weighted_anharmonic_linewidth_percent_of_frequency": 6.3, "that_linewidth_without_four_phonon_scattering_percent": 4.2, "cubic_forces_at_classical_thermal_displacements_percent_of_harmonic": 21, "four_phonon_percent_of_heat_carrying_phonons_scattering": 22, "tunnelling_percent_of_conductivity": 15}, "ground_state": {"method": "r²SCAN", "program": "dft", "energy_above_hull_meV_per_atom": 0, "magnetic_order": "antiferromagnetic"}, "notes_on_the_results": {"notes": ["The forces are those of the antiferromagnetic state that was calculated, at 0 K. Its spins then have less symmetry than the crystal, so the fit averages the force constants over their domains, and misses the harmonic forces by 1.4%. Heat that the spins carry is left out, and so is their scattering of phonons. That scattering would lower the lattice's part, above all where the spins are disordered. In our test at 300 K, MnF₂, MnO and MnTe, and NiO and Fe₂O₃ with a U, came out at 0.7 to 1.4 times their measured conductivities, but Cr₂O₃ at 3.4 times.", "The conductivity would be 30% higher without four-phonon scattering, and 2% lower in the relaxation-time approximation.", "Our own correction for the longest sound waves, which phono3py's mesh samples poorly, gives 10% of the conductivity.", "The grains' walls are taken to scatter every phonon. The conductivity in grains includes 0.46 W/(m K) of tunnelling, which was calculated again with the walls' scattering added to the modes' widths. The values by axis within one grain include tunnelling.", "Tunnelling isn't calculated again for the mean values without four-phonon scattering and with one isotope of each element, but is held at 0.46 W/(m K).", "By the fitted force constants, the lowest optical mode at Γ is 108 cm⁻¹, moving the atoms mostly perpendicular to c, with 99% of its kinetic energy on Sr; and the lowest mode of the waves that double the cell, at the zone-boundary point q = (0, 0, 1), is 70 cm⁻¹, moving the atoms mostly perpendicular to c, with 49% of its kinetic energy on Sr, 34% on Tc and 17% on O (12% on O1). A mode can be low because its atoms are heavy, so these shares needn't show which atom is held most loosely.", "At 600 K its phonons are strongly damped. Heat then also shifts their frequencies, which is left out, and can change the value by a third or more.", "A separate calculation of its harmonic spectrum, by frozen waves, found no imaginary mode at its own wavevectors.", "The remaining notes are on the crystal's structure and ground state.", "Without a U, the gap in r²SCAN of a compound with moments on an open d shell can be several times too narrow."]}, "run_times": {"this_property": ["Drawing of randomly displaced supercells: 1 s on 4 vCPUs (AMD EPYC).", "r²SCAN single point, 54 runs (spin-polarised): from 15 s (42 atoms, 12 k-points) to 54 s (70 atoms, 16 k-points) on 16 vCPUs, summing to 25 min.", "PBEsol+U single point, 2 runs (14 atoms, spin-polarised): 10 s (48 k-points) and 18 s (200 k-points) on 4 vCPUs (AMD EPYC).", "PBEsol+U relaxation (14 atoms, 48 k-points, spin-polarised, 5 steps): 12 s on 4 vCPUs (AMD EPYC).", "PBEsol+U single point with band energies (14 atoms, 200 k-points, bands at 60 k-points, spin-polarised): 11 s on 16 vCPUs (AMD EPYC).", "PBEsol+U single point with band energies (14 atoms, 200 k-points, bands at 17 k-points, spin-polarised): 21 s on 4 vCPUs (AMD EPYC).", "PBEsol+U DFPT permittivity and Born charges with their ground state (14 atoms, 96 k-points, 384-point k-mesh for the field's response in a reduced basis, 640-point k-mesh for the sum of the electric susceptibility, spin-polarised): 2.7 min on 16 vCPUs (AMD EPYC).", "phono3py and FourPhonon, phonon Boltzmann transport with three-phonon scattering and randomly sampled four-phonon processes, after a fit of force constants to given forces (7 atoms, 1,690 three-phonon q-points): 3.5 min on 16 vCPUs (Intel Xeon).", "Together these used 8.4 vCPU-hours."]}}